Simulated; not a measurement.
{"formula": "Co9S8", "space_group": "Fm-3m", "property": "plasma frequency and Fermi velocity", "method": {"name": "r²SCAN", "program": "The DFT code and BoltzTraP2 26.3.1", "known_error": "In our tests on 28 metals, its plasma frequencies missed the measured ones by 13% in the median and were mostly too high, most of all in the magnets Fe and FeSn, at 1.7 and 2.6 times the measured."}, "notes": ["BoltzTraP2 interpolated the bands from 102 irreducible k-points. The sums over the Fermi surface are at 300 K, without spin–orbit coupling. The plasma frequency is Drude's, unscreened. All electrons are taken to have one mean free path λ, which isn't calculated. Correlations that make electrons heavier are left out.", "These are the figures of the magnetic order that is given, and can change much with that order.", "The remaining notes are on the crystal's structure and ground state.", "r²SCAN puts the magnetic metals Cr, Fe and Co too low in energy beside many of their compounds, so this crystal's energy above the hull may be too high."], "caution": "The crystal's structure or ground state is in some doubt; see the notes after the results.", "values": {"plasma_frequency_eV": 2.09, "rms_fermi_velocity_1e5_m_per_s": 2.83, "resistivity_times_mean_free_path_1e-16_ohm_m2": 32.7}, "structure": {"cell": {"a": 9.724}, "sites": [["Co", "4a", 0, 0, 0], ["Co", "32f", 0.3738, 0.3738, 0.3738], ["S", "8c", 0.25, 0.25, 0.25], ["S", "24e", 0.2387, 0, 0]], "relaxed_in": "r²SCAN", "starting_structure": "a measured one from the Crystallography Open Database"}, "ground_state": {"method": "r²SCAN", "program": "dft", "energy_above_hull_meV_per_atom": 50, "magnetic_order": "antiferromagnetic", "kind_of_order_is_decided_in_this_method": false}, "notes_on_the_results": {"notes": ["The remaining notes are on the crystal's structure and ground state.", "Its volume ends 6% smaller than in the measured structure from which it began, which is beyond the usual error.", "An atom of Co has a shortest bond of 2.32 Å, against 2.48 in the starting structure. So it may have ended in a lower spin state than the real crystal's, and then the structure, moments and gap aren't the real one's.", "Learned potentials relaxed some other structures of this formula and put them higher, and DFT didn't calculate them, so one may still be lower.", "The magnetic order is undecided, since the lowest states are too close to rank with confidence. DFT often gives a metal weak moments that the real one lacks, so this one's may not be real."]}, "run_times": {"this_property": ["r²SCAN single point with band energies, 3 runs (17 atoms, 7×7×7 k-mesh, spin-polarised): from 36 s (bands at 40 k-points) to 99 s (bands at 320 k-points) on 16 vCPUs (AMD EPYC), summing to 3.0 min.", "BoltzTraP2, band interpolation and Boltzmann transport, 2 runs (17 atoms): 4 s (10 bands, 40 irreducible k-points) and 5 s (12 bands, 102 irreducible k-points) on 4 vCPUs (AMD EPYC).", "Together these used 49 vCPU-minutes."]}}